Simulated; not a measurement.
{"formula": "Na2NiCrF7", "space_group": "Imma", "property": "infrared spectrum", "method": {"name": "r²SCAN+U (U = 2.4 eV on Ni and 1 eV on Cr), from the harmonic vibrations at Γ and the Born charges, with those charges from Berry phases, and with the electronic permittivity in HSE06", "program": "dft", "known_error": "In our tests of r²SCAN on 200 measured infrared and Raman lines of 41 crystals, half of the frequencies were within 1.6% and nine in ten within 7%, soft ones worst, but no intensity was compared with a measurement; none of those tests was on a magnet."}, "notes": ["In our tests HSE06's electronic permittivity was 5% below the measured one in MnO, and 7 to 25% below PBEsol+U's in four oxides.", "By symmetry, the optical modes are 6Ag + 4B1g + 5B2g + 6B3g, seen in Raman spectra alone; 13B1u + 11B2u + 10B3u, seen in infrared spectra alone; and 8Au, seen in neither.", "Only a few kinds of bond are examined in naming a mode's motion, so it may also stretch others.", "The lines are at their harmonic, transverse frequencies. Stability away from Γ wasn't calculated. Intensities are areas, averaged over directions and for a mole of the formula as it's written. A relative one has the largest as 100, and is null where symmetry forbids the line. Brackets give the direction of the field that is absorbed. Only the main shares of the kinetic energy are given.", "The remaining notes are on the crystal's structure and ground state.", "In our tests on five chlorides and bromides, the gap in r²SCAN with a U was up to 1.5 eV too narrow. We have tested no fluoride, whose gap may be several eV too narrow.", "r²SCAN+U can choose the wrong magnetic order, or give one to a crystal that really has none."], "caution": "Some of these results are doubtful; see the notes after them.", "structure": {"cell": {"a": 7.161, "b": 10.209, "c": 7.404}, "sites": [["Na", "4a", 0, 0, 0], ["Na", "4c", 0.25, 0.25, 0.25], ["Ni", "4d", 0.25, 0.25, 0.75], ["Cr", "4b", 0, 0, 0.5], ["F", "4e", 0, 0.25, 0.8576], ["F", "8h", 0, 0.0899, 0.2708], ["F", "16j", 0.1989, 0.1156, 0.5615]], "relaxed_in": "r²SCAN+U (U = 2.4 eV on Ni and 1 eV on Cr)", "starting_structure": "a measured one from the Crystallography Open Database"}, "values": {"infrared_active_lines": 34, "strongest_line_cm-1": 548, "its_intensity_km_per_mol": 525, "total_intensity_km_per_mol": 2516, "highest_polar_longitudinal_frequency_cm-1": 646, "lines": [{"frequency_cm-1": 21, "symmetry": "B1u (∥ c)", "relative_intensity": 4, "raman_active": false, "kinetic_energy": "Na 95%"}, {"frequency_cm-1": 34, "symmetry": "B2u (∥ b)", "relative_intensity": 12, "raman_active": false, "kinetic_energy": "Na 77%, F 19%"}, {"frequency_cm-1": 38, "symmetry": "B3u (∥ a)", "relative_intensity": 0, "raman_active": false, "kinetic_energy": "Na 97%"}, {"frequency_cm-1": 54, "symmetry": "B1g", "relative_intensity": null, "raman_active": true, "kinetic_energy": "F 100%"}, {"frequency_cm-1": 100, "symmetry": "B1u (∥ c)", "relative_intensity": 15, "raman_active": false, "kinetic_energy": "Na 88%"}, {"frequency_cm-1": 101, "symmetry": "B3g", "relative_intensity": null, "raman_active": true, "kinetic_energy": "F 100%"}, {"frequency_cm-1": 105, "symmetry": "Au", "relative_intensity": null, "raman_active": false, "kinetic_energy": "Na 92%"}, {"frequency_cm-1": 111, "symmetry": "B2u (∥ b)", "relative_intensity": 7, "raman_active": false, "kinetic_energy": "F 56%, Cr 25%, Na 17%"}, {"frequency_cm-1": 117, "symmetry": "B3u (∥ a)", "relative_intensity": 4, "raman_active": false, "kinetic_energy": "Na 63%, F 19%, Ni 18%"}, {"frequency_cm-1": 122, "symmetry": "B2u (∥ b)", "relative_intensity": 2, "raman_active": false, "kinetic_energy": "Na 58%, F 22%, Ni 16%"}, {"frequency_cm-1": 122, "symmetry": "Au", "relative_intensity": null, "raman_active": false, "kinetic_energy": "F 48%, Cr 32%, Na 19%"}, {"frequency_cm-1": 124, "symmetry": "B3g", "relative_intensity": null, "raman_active": true, "kinetic_energy": "F 100%"}, {"frequency_cm-1": 129, "symmetry": "B1u (∥ c)", "relative_intensity": 1, "raman_active": false, "kinetic_energy": "F 60%, Cr 27%"}, {"frequency_cm-1": 132, "symmetry": "B2g", "relative_intensity": null, "raman_active": true, "kinetic_energy": "F 100%"}, {"frequency_cm-1": 138, "symmetry": "B3u (∥ a)", "relative_intensity": 13, "raman_active": false, "kinetic_energy": "Na 86%"}, {"frequency_cm-1": 148, "symmetry": "B1u (∥ c)", "relative_intensity": 0, "raman_active": false, "kinetic_energy": "F 49%, Na 34%"}, {"frequency_cm-1": 150, "symmetry": "B3u (∥ a)", "relative_intensity": 0, "raman_active": false, "kinetic_energy": "F 44%, Ni 29%, Na 25%"}, {"frequency_cm-1": 153, "symmetry": "Au", "relative_intensity": null, "raman_active": false, "kinetic_energy": "Na 78%"}, {"frequency_cm-1": 160, "symmetry": "Ag", "relative_intensity": null, "raman_active": true, "kinetic_energy": "F 100%"}, {"frequency_cm-1": 178, "symmetry": "B2u (∥ b)", "relative_intensity": 5, "raman_active": false, "kinetic_energy": "F 49%, Na 39%"}, {"frequency_cm-1": 179, "symmetry": "B1g", "relative_intensity": null, "raman_active": true, "kinetic_energy": "F 100%"}, {"frequency_cm-1": 183, "symmetry": "B1u (∥ c)", "relative_intensity": 2, "raman_active": false, "kinetic_energy": "Na 71%"}, {"frequency_cm-1": 185, "symmetry": "B3u (∥ a)", "relative_intensity": 16, "raman_active": false, "kinetic_energy": "F 43%, Ni 41%"}, {"frequency_cm-1": 187, "symmetry": "B2u (∥ b)", "relative_intensity": 8, "raman_active": false, "kinetic_energy": "F 76%, Na 17%"}, {"frequency_cm-1": 190, "symmetry": "Au", "relative_intensity": null, "raman_active": false, "kinetic_energy": "Ni 59%, F 34%"}, {"frequency_cm-1": 203, "symmetry": "B1u (∥ c)", "relative_intensity": 0, "raman_active": false, "kinetic_energy": "F 37%, Ni 34%, Na 24%"}, {"frequency_cm-1": 204, "symmetry": "B2g", "relative_intensity": null, "raman_active": true, "kinetic_energy": "F 100%"}, {"frequency_cm-1": 206, "symmetry": "Au", "relative_intensity": null, "raman_active": false, "kinetic_energy": "F 97%"}, {"frequency_cm-1": 221, "symmetry": "Ag", "relative_intensity": null, "raman_active": true, "kinetic_energy": "F 100%"}, {"frequency_cm-1": 241, "symmetry": "B3g", "relative_intensity": null, "raman_active": true, "kinetic_energy": "F 100%"}, {"frequency_cm-1": 242, "symmetry": "B3u (∥ a)", "relative_intensity": 9, "raman_active": false, "kinetic_energy": "F 56%, Ni 34%"}, {"frequency_cm-1": 242, "symmetry": "Au", "relative_intensity": null, "raman_active": false, "kinetic_energy": "F 86%"}, {"frequency_cm-1": 242, "symmetry": "B2u (∥ b)", "relative_intensity": 6, "raman_active": false, "kinetic_energy": "F 54%, Na 26%"}, {"frequency_cm-1": 246, "symmetry": "B1g", "relative_intensity": null, "raman_active": true, "kinetic_energy": "F 100%"}, {"frequency_cm-1": 248, "symmetry": "B1u (∥ c)", "relative_intensity": 1, "raman_active": false, "kinetic_energy": "F 63%, Na 17%"}, {"frequency_cm-1": 250, "symmetry": "B3u (∥ a)", "relative_intensity": 0, "raman_active": false, "kinetic_energy": "F 87%"}, {"frequency_cm-1": 270, "symmetry": "B2u (∥ b)", "relative_intensity": 6, "raman_active": false, "kinetic_energy": "F 87%"}, {"frequency_cm-1": 278, "symmetry": "B1u (∥ c)", "relative_intensity": 0, "raman_active": false, "kinetic_energy": "F 84%"}, {"frequency_cm-1": 291, "symmetry": "Ag", "relative_intensity": null, "raman_active": true, "kinetic_energy": "F 100%"}, {"frequency_cm-1": 293, "symmetry": "B2g", "relative_intensity": null, "raman_active": true, "kinetic_energy": "F 100%"}, {"frequency_cm-1": 307, "symmetry": "B3g", "relative_intensity": null, "raman_active": true, "kinetic_energy": "F 100%"}, {"frequency_cm-1": 317, "symmetry": "B1u (∥ c)", "relative_intensity": 11, "raman_active": false, "kinetic_energy": "Na 37%, Ni 27%, F 24%"}, {"frequency_cm-1": 322, "symmetry": "Ag", "relative_intensity": null, "raman_active": true, "kinetic_energy": "F 100%"}, {"frequency_cm-1": 324, "symmetry": "B2u (∥ b)", "relative_intensity": 17, "raman_active": false, "kinetic_energy": "Na 35%, Ni 29%, F 24%"}, {"frequency_cm-1": 373, "symmetry": "B1u (∥ c)", "relative_intensity": 4, "raman_active": false, "kinetic_energy": "F 45%, Ni 27%, Cr 18%"}, {"frequency_cm-1": 376, "symmetry": "B2u (∥ b)", "relative_intensity": 0, "raman_active": false, "kinetic_energy": "F 48%, Cr 22%, Ni 19%"}, {"frequency_cm-1": 407, "symmetry": "B1u (∥ c)", "relative_intensity": 22, "raman_active": false, "kinetic_energy": "Ni 51%, F 41%", "motion": "stretches Ni–F"}, {"frequency_cm-1": 431, "symmetry": "B3u (∥ a)", "relative_intensity": 2, "raman_active": false, "kinetic_energy": "F 52%, Cr 25%, Ni 22%", "motion": "stretches Ni–F"}, {"frequency_cm-1": 433, "symmetry": "Au", "relative_intensity": null, "raman_active": false, "kinetic_energy": "F 54%, Cr 25%, Ni 19%", "motion": "stretches Ni–F"}, {"frequency_cm-1": 440, "symmetry": "B2g", "relative_intensity": null, "raman_active": true, "kinetic_energy": "F 100%", "motion": "stretches Ni–F"}, {"frequency_cm-1": 444, "symmetry": "B3g", "relative_intensity": null, "raman_active": true, "kinetic_energy": "F 100%", "motion": "stretches Cr–F"}, {"frequency_cm-1": 455, "symmetry": "Ag", "relative_intensity": null, "raman_active": true, "kinetic_energy": "F 100%", "motion": "stretches Cr–F"}, {"frequency_cm-1": 490, "symmetry": "B1g", "relative_intensity": null, "raman_active": true, "kinetic_energy": "F 100%", "motion": "stretches Cr–F and Ni–F"}, {"frequency_cm-1": 502, "symmetry": "B3u (∥ a)", "relative_intensity": 78, "raman_active": false, "kinetic_energy": "F 74%, Ni 19%", "motion": "stretches Ni–F"}, {"frequency_cm-1": 502, "symmetry": "B2u (∥ b)", "relative_intensity": 4, "raman_active": false, "kinetic_energy": "F 52%, Cr 47%", "motion": "stretches Cr–F"}, {"frequency_cm-1": 503, "symmetry": "B1u (∥ c)", "relative_intensity": 64, "raman_active": false, "kinetic_energy": "F 55%, Cr 43%", "motion": "stretches Cr–F"}, {"frequency_cm-1": 548, "symmetry": "B2u (∥ b)", "relative_intensity": 100, "raman_active": false, "kinetic_energy": "F 67%, Cr 32%", "motion": "stretches Cr–F"}, {"frequency_cm-1": 558, "symmetry": "B1u (∥ c)", "relative_intensity": 21, "raman_active": false, "kinetic_energy": "F 67%, Cr 32%", "motion": "stretches Cr–F"}, {"frequency_cm-1": 563, "symmetry": "Au", "relative_intensity": null, "raman_active": false, "kinetic_energy": "F 64%, Cr 35%", "motion": "stretches Cr–F"}, {"frequency_cm-1": 576, "symmetry": "B3g", "relative_intensity": null, "raman_active": true, "kinetic_energy": "F 100%", "motion": "stretches Cr–F and Ni–F"}, {"frequency_cm-1": 579, "symmetry": "B3u (∥ a)", "relative_intensity": 42, "raman_active": false, "kinetic_energy": "F 72%, Cr 26%", "motion": "stretches Cr–F"}, {"frequency_cm-1": 582, "symmetry": "B2g", "relative_intensity": null, "raman_active": true, "kinetic_energy": "F 100%", "motion": "stretches Ni–F"}, {"frequency_cm-1": 600, "symmetry": "Ag", "relative_intensity": null, "raman_active": true, "kinetic_energy": "F 100%", "motion": "stretches Cr–F and Ni–F"}]}, "ground_state": {"method": "r²SCAN+U", "program": "dft", "energy_above_hull_meV_per_atom": 2, "magnetic_order": "ferrimagnetic", "kind_of_order_is_decided_in_this_method": false}, "notes_on_the_results": {"notes": ["The Born charges, as means over directions and each element's atoms, are 1.12 for Na, 2.12 for Ni, 2.98 for Cr and −1.05 for F. A line's dipole needn't follow from the mean Born charges, since their principal values run from −1.88 to −0.60 for F.", "The polar mode at 21 cm⁻¹ is so soft that a small error in the forces would move it far.", "The lowest vibration at Γ, at 21 cm⁻¹, is too near zero to tell whether the crystal would distort.", "The remaining notes are on the crystal's structure and ground state.", "The magnetic order is undecided, since the lowest states are too close to rank with confidence."]}, "run_times": {"this_property": ["r²SCAN+U finite-difference Γ-point phonons with their ground state (22 atoms, 45 k-points, spin-polarised): 3.5 min on 16 vCPUs (AMD EPYC).", "r²SCAN+U single point with Berry-phase polarisation, 3 runs (22 atoms, 4×4×4 k-mesh, spin-polarised): 30 to 43 s each on 4 vCPUs (AMD EPYC), summing to 1.9 min.", "r²SCAN+U single point with Berry-phase polarisation, 19 runs (22 atoms, 4×4×4 k-mesh, spin-polarised): 16 to 45 s each on 16 vCPUs (AMD EPYC), summing to 8.8 min.", "HSE06 single point (22 atoms, 2×2×2 k-mesh, spin-polarised): 22 s on 16 vCPUs (AMD EPYC).", "HSE06 DFPT permittivity and Born charges with their ground state (22 atoms, 2×2×2 k-mesh, further k-points of its own for the field's response, spin-polarised): 2.5 min on 16 vCPUs (AMD EPYC).", "Together these used 4.2 vCPU-hours."]}}